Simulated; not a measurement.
{"formula": "Sc3Hf2NbN6", "space_group": "C2/m", "property": "band gap", "method": {"name": "HSE06, without phonons or spin–orbit coupling", "program": "dft", "known_error": "In our tests HSE06 closed several narrow gaps, of up to 0.3 eV, and an optical one of 0.75 eV. A zero can also be false where the real crystal has a lower symmetry."}, "notes": ["The calculation keeps the crystal's symmetry, so it could miss a gap that needs orbitals or charges to order, or atoms to pair."], "structure": {"cell": {"a": 5.484, "b": 9.498, "c": 5.514, "beta": 109.43}, "sites": [["Sc", "2a", 0, 0, 0], ["Sc", "4g", 0, 0.3341, 0], ["Hf", "4h", 0, 0.167, 0.5], ["Nb", "2d", 0, 0.5, 0.5], ["N", "4i", 0.2452, 0, 0.7489], ["N", "8j", 0.2493, 0.1686, 0.2535]], "relaxed_in": "r²SCAN", "starting_structure": "a calculated one from the Alexandria database"}, "values": {"band_gap_eV": 0.0}, "ground_state": {"method": "r²SCAN", "program": "dft", "energy_above_hull_meV_per_atom": 48, "band_gap_eV": 0.0, "band_gap_with_spin_orbit_eV": 0.0, "magnetic_order": "none"}, "run_times": {"this_property": ["HSE06 single point with band energies (12 atoms, 5×5×5 k-mesh, bands at 10 k-points): 47 s on 16 vCPUs (AMD EPYC).", "HSE06 single point (12 atoms, 5×5×5 k-mesh): 34 s on 16 vCPUs (AMD EPYC).", "Together these used 22 vCPU-minutes."]}}